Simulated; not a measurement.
{"formula": "Na4TlCe3S8", "space_group": "R-3m", "property": "band gap", "method": {"name": "HSE06, without phonons or spin–orbit coupling", "program": "dft", "known_error": "In our tests HSE06 left no gap in two magnets that are measured to have one of about 1 eV or more."}, "notes": ["The calculation keeps the crystal's symmetry, so it could miss a gap that needs orbitals or charges to order, or atoms to pair.", "The remaining notes are on the crystal's structure and ground state.", "r²SCAN leaves the 4f electron of trivalent Ce at the Fermi level, which can make an insulator a metal. A partly filled 4f shell has several states in r²SCAN, and a calculation can end in one that is up to 0.1 eV per atom above the lowest.", "r²SCAN can give a metal moments that are too large, or that the real one lacks, and can choose the wrong order."], "caution": "The crystal's structure or ground state is in some doubt; see the notes after the results.", "values": {"band_gap_eV": 0.0, "sizes_of_the_largest_moments_within_atomic_spheres_μB": {"Ce": 0.97}}, "structure": {"cell": {"a": 8.23, "c": 19.9}, "sites": [["Na", "3a", 0, 0, 0], ["Na", "9e", 0.5, 0, 0], ["Tl", "3b", 0, 0, 0.5], ["Ce", "9d", 0.5, 0, 0.5], ["S", "6c", 0, 0, 0.2448], ["S", "18h", 0.1629, 0.8371, 0.0884]], "relaxed_in": "r²SCAN", "starting_structure": "a calculated one from the Alexandria database"}, "ground_state": {"method": "r²SCAN", "program": "dft", "energy_above_hull_meV_per_atom": 37, "band_gap_eV": 0.0, "band_gap_with_spin_orbit_eV": 0.0, "magnetic_order": "ferrimagnetic", "kind_of_order_is_decided_in_this_method": false}, "notes_on_the_results": {"notes": ["The bands touch, cross or nearly do, so any gap is under 0.05 eV.", "The band edges aren't followed once the gap has closed, so how far the bands overlap or have crossed is unknown.", "It isn't counted as a half-metal in HSE06: the minority spin has a gap of 0.59 eV, but the Fermi level lies at or beyond its upper edge.", "The remaining notes are on the crystal's structure and ground state.", "The magnetic order is undecided, since the lowest states are too close to rank with confidence.", "The magnetic order is in doubt, since the runs that ranked the orders may have filled the orbitals differently.", "The ground state's Fermi level lies about 0.3 eV below a gap of about 0.5 eV, with 2 holes between them for every 16 atoms."]}, "run_times": {"this_property": ["HSE06 single point with band energies (16 atoms, 50 k-points, bands at 9 k-points, spin-polarised): 27 min on 32 vCPUs (Intel Xeon).", "PBEsol+U single point, with its SCF unconverged (16 atoms, 9 k-points, spin-polarised): 3.3 min on 4 vCPUs (Intel Xeon).", "PBEsol+U single point, 2 runs (16 atoms, 9 k-points, spin-polarised): 23 s to 4.9 min each on 4 vCPUs (Intel Xeon).", "PBEsol+U search for the lowest filling of the orbitals (16 atoms, 9 k-points, spin-polarised, light settings): 68 s on 4 vCPUs (Intel Xeon).", "HSE06 single point with band energies, with its SCF unconverged, 2 runs (16 atoms, 50 k-points, bands at 9 k-points, spin-polarised): 3.0 to 5.9 min each on 32 vCPUs (Intel Xeon).", "Together these used 20 vCPU-hours."]}}